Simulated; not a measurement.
{"formula": "MgRu4Sn6", "space_group": "I-42m", "property": "Mössbauer parameters", "of": {"nucleus": "119Sn"}, "method": {"name": "r²SCAN", "program": "dft", "known_error": "In our tests its isomer shifts missed 27 measured ones by 0.12 mm/s on average, and its splittings were typically a quarter off, and too large for tin(II)."}, "notes": ["The parameters are for atoms at rest. Velocities are for the γ ray of 23.87 keV. The splitting has the sign of eQVzz, for the excited level's tabulated quadrupole moment Q of −132 mb (Stone, IAEA, INDC(NDS)-0833, 2021). A site's number counts its element's sites in the structure's order.", "The isomer shift is against CaSnO₃ or SnO₂, from the density at the nucleus by a straight line that is fitted to the measured shifts of 27 sites. How well it ranks similar crystals hasn't been tested.", "Spin–orbit coupling is left out, which can move the gradients at and beside Sn. In our tests it moved some heavy elements' by next to nothing, and Bi's in Bi₂Se₃ by over half."], "values": {"sites": {"Sn1": {"isomer_shift_mm_per_s": 1.84, "quadrupole_splitting_mm_per_s": 2.2, "Vzz_1e21_V_per_m2": -25.5, "asymmetry": 0.5, "Vzz_axis": "at right angles to c"}, "Sn2": {"isomer_shift_mm_per_s": 1.98, "quadrupole_splitting_mm_per_s": 2.58, "Vzz_1e21_V_per_m2": -29.7, "asymmetry": 0.53, "Vzz_axis": "towards a neighbouring Ru"}}, "mean_isomer_shift_mm_per_s": 1.93}, "structure": {"cell": {"a": 6.771, "c": 10.004}, "sites": [["Mg", "2a", 0, 0, 0], ["Ru", "8i", 0.1708, 0.1708, 0.4203], ["Sn", "4c", 0, 0.5, 0], ["Sn", "8i", 0.1727, 0.1727, 0.7127]], "relaxed_in": "r²SCAN", "starting_structure": "a calculated one from the Alexandria database"}, "ground_state": {"method": "r²SCAN", "program": "dft", "energy_above_hull_meV_per_atom": 45, "magnetic_order": "none"}, "notes_on_the_results": {"notes": ["By Löwdin's projections, Sn1's valence shell holds 1.40 s and 2.66 p electrons, of which the p orbital along the axis of Vzz holds 0.98 electrons, and the two across it 0.84 each on average; Sn2's valence shell holds 1.44 s and 2.57 p electrons, of which the p orbital along the axis of Vzz holds 1.02 electrons, and the two across it 0.78 each on average. These counts move charge from anions to cations, so they compare only between sites with like neighbours, and to about 0.03 electron. In our tests such counts followed large changes of a gradient, but not always those of about 10%. In a few test crystals an s electron was worth about +3.6 mm/s of shift, and a p electron −0.4."]}, "run_times": {"this_property": ["r²SCAN single point with electric field gradients (11 atoms, 800 k-points): 17 s on 16 vCPUs (AMD EPYC).", "r²SCAN single point with electric field gradients (11 atoms, 432 k-points): 28 s on 4 vCPUs (AMD EPYC).", "r²SCAN single point (11 atoms, 432 k-points): 46 s on 4 vCPUs (AMD EPYC).", "Together these used 9.5 vCPU-minutes."]}}